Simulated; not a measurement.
{"title": "HCl turning NH₂ into NH₃, on GaN(10-10), with one F on each top Ga and one H on each top N (after 1 HCl)", "sort": "an anion's removal by an acid", "process": "chemical etching, by neutral molecules or atoms in a vacuum, with no ions, light or solvent", "equation": "*Ga + *NH₂ + HCl(g) → *Ga–Cl + NH₃(g)", "notation": "A star marks an atom that is bound to the rest of the solid, a dot a dangling bond, and (g) one molecule or atom in the gas. A cation is written with every halogen that touches it, shared ones included, and without its other anions, so that isn't its valence.", "surface": "GaN(10-10), with one F on each top Ga and one H on each top N. The surface had already been through *Ga + *NH + HCl(g) → *Ga–Cl + *NH–H. Each earlier step gave the lowest such product that a search found, whatever its barrier.", "molecules": ["HCl, hydrogen chloride"], "series": [{"series": "A molecule parts over two of the surface's atoms (the etchant: HCl; the proton's relay: none; the earlier steps: 1 × HCl on one anion; the atoms to which its halves are drawn: a cation and NH₂)", "what_changes": "the surface and its site", "here": "GaN(10-10), with one F on each top Ga and one H on each top N; Ga and NH₂"}], "method": {"slab": "The slab was cut from the bulk crystal, with 4 bilayers and the same ending on its back. That and the lowest 2 bilayers are held. The best arrangements from annealing with the learned potential PET-MAD-S were at most 0.01 eV lower in DFT. For this record DFT relaxed all but the 60 held atoms of the slab's 122 (Ga₄₈N₄₈H₁₃ClF₁₂), in a periodic cell of 10.85 by 10.35 Å at 118° (0.99 nm²) that is 27.5 Å high. The cell's sides and the held atoms' places were set beforehand, with our DFT code, another plane-wave PAW code.", "dft": "Plane-wave PAW DFT in VASP 6.6.1, with a cutoff of 500 eV, the Γ point alone, Gaussian smearing of 0.01 eV and a dipole correction. Each gas is one molecule in a box, at the same cutoff. The PAW datasets are VASP's Cl_h, F_GW_new, Ga_d, H_GW and N_GW_new, whose projectors are applied in real space on slabs. Structures were converged on r²SCAN+rVV10's own forces, to 0.03 eV/Å unless a doubt says otherwise, by our optimiser, in which a learned potential only chooses the next point. A few later relaxations took BFGS steps instead. Each energy is then a single point from a fresh start, with its total moment held at a whole number. Where a closed shell on a slab had orbitals that polarise easily, or a narrow gap, a start with opposed moments was tried too, and a triplet if that won, if the gap was narrow or, in r²SCAN+rVV10, if one atom had filled and empty levels close together. A molecule with a small gap was tried at other total moments. Other methods began from r²SCAN+rVV10's moments, and on a slab kept an open shell's total. The lowest state is given, and that search can miss a lower one. The values in HSE06-D3(BJ), rev-vdW-DF2 and RPBE are such single points on r²SCAN+rVV10's structures, and not those methods' own minima or saddles. RPBE has no dispersion term, so can put a state that dispersion binds, as it does a large adsorbed molecule, far too high. Short launches in RPBE start each run, seed its spins, and print the charges of r²SCAN+rVV10's orbitals, which they then hold still. Their energies and forces, of which VASP can warn, aren't used. HSE06's exact exchange is on VASP's coarser grid (PRECFOCK = Fast), which by an estimate puts about 1% of such cases off by 0.02 to 0.05 eV, or over 10% of a small value.", "search": "Paths were searched with the potential PET-MAD (PET-MAD-S 1.6, learned from r²SCAN without spin), with D3(BJ) added. From 2 choices of reacting atoms it relaxed 240 poses with the bonds half made, tried to climb from 2 of them to saddles, and drove the bonds from 78 other starts, and found 0 paths. 2 of the lowest paths were then tried in DFT. A path, or another reaction altogether, may exist. Beside those counts, a second search from 22 new starts, with another learned potential, offered DFT two further paths. DFT also relaxed another form of the surface before the step, which a later test had reached.", "zero_point_terms": "They are harmonic, from the vibrations of 15 atoms at and around the reacting bonds, with all the others held. DFT's are from central differences of 0.03 Å, which soften the turning of an X–H, so that a free H₂'s or HF's reads up to about 200i cm⁻¹. "}, "known_errors": ["This sort of step hasn't been checked against measurements. Where 17 saddles from the same search were set against experiments, mostly for small molecules on silicon and metals, r²SCAN+rVV10's energy from the gas was off by 0.38 eV on average (70% of their mean size), and too low in 16. These checks, and any counts of repeated searches, are from calculations in our DFT code, another code. The quickest 26 of 28 steps that were searched afresh in both codes had the same sort of outcome, though in one a search found only a part of the path. Their r²SCAN+rVV10 barriers and other energies differed by a mean 0.018 eV (under 2%), and by at most 0.05 eV but for two reaction energies (0.13 and 0.28 eV), whose searches probably found different products. The other 2 weren't compared.", "In a random 44 steps with a whole barrier, a harder search from another seed moved that by a mean 0.04 eV (3%), and lowered no highest saddle by over 0.05 eV, but in two it found only a barrier 0.3 or 0.5 eV (5 or 48%) higher. Of eight with a partial or stray path, it lowered one by 1.05 eV (75% of those barriers' mean). Of 11 with no barrier, it gave a saddle in one. ", "Energies are electronic ones, extrapolated to no smearing, with no zero-point, thermal or entropy terms and no spin–orbit coupling. They hold for this slab and coverage, and the slab's size wasn't varied for this case.", "A surface that earlier steps prepared may not be in its lowest form. "], "reacting_bonds": {"mechanism_searched": "The molecule's Cl goes to Ga. Its H goes to NH₂, which leaves as NH₃.", "where_the_product's_search_began": "over two bonded atoms", "bonds_to_form": ["Ga74–Cl123", "N91–H124"], "bonds_to_break": ["Cl123–H124"], "bonds_free_to_break_or_stay": ["N91–Ga74", "N91–Ga76"]}, "outcome": "No path for this step was found, so the barrier is unknown. The search ended thus: “What stays took another site.” The product is the lowest that a separate search with the potential found, relaxed by DFT. That was the first search's, and a lower one was then found.", "values": [{"quantity": "barrier", "definition": "No path was found.", "eV": null}, {"quantity": "adsorption energy", "definition": "The energy of the adsorbed complex less that of the reactants apart. It's negative where the gas binds, before it reacts. Only places near the reacting sites were searched.", "eV": {"r²SCAN+rVV10": -0.73, "HSE06-D3(BJ)": -0.51, "rev-vdW-DF2": -0.61, "RPBE": -0.15}, "agreement": "The slab's 3 methods with dispersion agree on the sign, and span 0.22 eV, or 30% of r²SCAN+rVV10's value. RPBE, without dispersion, has the same sign as r²SCAN+rVV10.", "zero_point_term_to_add_eV": {"r²SCAN+rVV10": 0.03}}, {"quantity": "reaction energy"}, {"quantity": "reaction energy to the lowest product found"}, {"quantity": "reaction energy, from a lower form of the surface"}], "states": {"about": "All of these are r²SCAN+rVV10's, unless a key names another method. An atom's number is its place in the cell, and a bonded neighbour is any atom within about 1.3 times the sum of the covalent radii, which at a saddle can be a mere contact. Energies count from the surface before the step, with any arriving gas far away. Stiff vibrations are the harmonic ones above 1300 cm⁻¹, of the atoms around the reacting bonds alone. A slab's gap and edges are those of the whole thin slab at its k-points, surface states and underside included, so they aren't the material's own. Where a molecule has no bound empty level, its LUMO is a state of its box. The dipole is the whole cell's, and is positive where its positive end is on top. Bader's charges are from VASP's smooth valence density, in basins that critic2 found, and in tests lay up to 0.23 e from those of our DFT code (about 6% of Si's, and 10% of H's). ", "in_order": [{"state": "the surface before the step", "is": "a minimum", "lengths_Å": {"N91–Ga74": 1.95, "N91–Ga76": 1.93}, "stiff_vibrations_per_cm": [1671, 3057, 3225, 3349, 3356], "bonded_neighbours_Å": {"Ga74": "N80 1.92, N96 1.94, N67 1.94, N91 1.95", "Ga76": "N93 1.92, N82 1.93, N91 1.93, N69 1.94", "N91": "H122 1.03, H103 1.04, Ga76 1.93, Ga74 1.95"}, "bader_charges_e": {"Ga74": 1.64, "Ga76": 1.65, "N91": -1.49}, "gap_eV": {"r²SCAN+rVV10": 2.9, "HSE06-D3(BJ)": 3.86}, "band_edges_from_the_vacuum_eV": {"r²SCAN+rVV10": {"highest_filled": -8.22, "lowest_empty": -5.32}, "HSE06-D3(BJ)": {"highest_filled": -8.85, "lowest_empty": -5.0}}, "dipole_e_Å": -0.1}, {"state": "the arriving gas", "is": "a molecule of HCl", "lengths_Å": {"Cl123–H124": 1.28}, "stiff_vibrations_per_cm": [2979], "bonded_neighbours_Å": {"Cl123": "H124 1.28", "H124": "Cl123 1.28"}, "bader_charges_e": {"Cl123": -0.3, "H124": 0.3}, "homo_lumo_gap_eV": {"r²SCAN+rVV10": 7.79, "HSE06-D3(BJ)": 8.3}}, {"state": "the adsorbed complex", "is": "a minimum off the path, the lowest that was found with the gas whole, which may lie at another site", "energy_eV": -0.73, "lengths_Å": {"Cl123–H124": 1.31, "H124–F101": 1.7, "Cl123–H122": 2.49}, "stiff_vibrations_per_cm": [1572, 2546, 3359, 3366, 3397, 3446], "bonded_neighbours_Å": {"F101": "Ga89 1.82", "H122": "N91 1.02", "Cl123": "H124 1.31", "H124": "Cl123 1.31"}, "bader_charges_e": {"F101": -0.75, "H122": 0.45, "Cl123": -0.41, "H124": 0.42, "sum over the atoms from the gas": 0.0}, "gap_eV": {"r²SCAN+rVV10": 2.86, "HSE06-D3(BJ)": 3.82}, "dipole_e_Å": 0.23, "other_bonds_since_the_reactants": "Ga74–F97, Ga76–F97, Ga86–N91 and Ga89–F98 formed"}, {"state": "the surface after the step", "is": "a minimum", "lengths_Å": {"Ga74–Cl123": 2.39}, "stiff_vibrations_per_cm": [3323, 3342], "bonded_neighbours_Å": {"Ga74": "N80 1.89, N96 1.90, N67 1.91, Cl123 2.39", "Ga76": "N82 1.89, N93 1.90, N69 1.91, Cl123 2.31", "Cl123": "Ga76 2.31, Ga74 2.39, Ga85 2.45"}, "bader_charges_e": {"Ga74": 1.6, "Ga76": 1.6, "Cl123": -0.56}, "gap_eV": {"r²SCAN+rVV10": 2.89, "HSE06-D3(BJ)": 3.84}, "band_edges_from_the_vacuum_eV": {"r²SCAN+rVV10": {"highest_filled": -8.41, "lowest_empty": -5.52}, "HSE06-D3(BJ)": {"highest_filled": -9.05, "lowest_empty": -5.21}}, "dipole_e_Å": -0.21, "other_bonds_since_the_reactants": "Ga76–Cl123, Ga85–Cl123 and Ga90–F97 formed"}, {"state": "the leaving gas", "is": "a molecule of NH₃", "lengths_Å": {"N91–H124": 1.01}, "stiff_vibrations_per_cm": [1661, 1664, 3446, 3568, 3570], "bonded_neighbours_Å": {"N91": "H124 1.01, H122 1.01, H103 1.01", "H124": "N91 1.01"}, "bader_charges_e": {"N91": -1.23, "H124": 0.41}, "homo_lumo_gap_eV": {"r²SCAN+rVV10": 6.21, "HSE06-D3(BJ)": 6.75}}]}, "structures": {"about": "Positions in Å of the reacting groups and the atoms that hold them, with the vacuum along +z. The minima and saddles are r²SCAN+rVV10's. The slab is periodic in its plane, so two bonded atoms may be printed a cell apart.", "the surface before the step": "N67 0.32 -0.56 14.05; N69 3.09 0.96 14.05; Ga74 -0.05 0.04 15.86; Ga76 2.81 1.59 15.86; N80 -0.98 1.72 15.77; N82 1.88 3.27 15.77; Ga85 2.84 -2.05 17.11; N91 1.51 0.61 16.89; N93 4.51 1.70 16.75; N96 -1.07 -1.35 16.74; H103 1.17 1.28 17.61; H122 1.72 -0.18 17.52", "the surface after the step": "N67 0.32 -0.58 14.04; N69 3.10 0.96 14.03; Ga74 -0.18 -0.04 15.80; Ga76 2.91 1.69 15.78; N80 -0.93 1.70 15.80; N82 1.87 3.26 15.79; Ga85 2.68 -1.87 17.10; N93 4.55 1.72 16.74; N96 -1.12 -1.39 16.75; Cl123 1.70 0.37 17.23"}, "run_times": ["search for the lowest product with the learned potential PET-MAD and D3(BJ), 2 runs (122 to 124 atoms): 256 to 432 s each on 16 vCPUs (AMD EPYC).", "r²SCAN+rVV10 relaxation in VASP, with the learned potential PET-MAD choosing the steps, 13 runs (120 to 124 atoms): 476 to 987 s each on 32 vCPUs (AMD EPYC, Intel Xeon).", "r²SCAN+rVV10 single point in VASP, after a rough start in RPBE, 16 runs (120 to 124 atoms): 280 to 450 s each on 32 vCPUs (AMD EPYC, Intel Xeon).", "r²SCAN+rVV10 relaxation of a molecule in VASP, with the learned potential PET-MAD choosing the steps, 3 runs (2 to 4 atoms): 57 to 122 s each on 8 vCPUs (AMD EPYC).", "r²SCAN+rVV10 single point of a molecule in VASP, after a rough start in RPBE, 3 runs (2 to 4 atoms): 91 to 107 s each on 8 vCPUs (AMD EPYC, Intel Xeon).", "relaxations with the learned potential PET-MAD and D3(BJ) (122 atoms): 186 s on 8 vCPUs (Intel Xeon).", "search for the step's paths with the learned potential PET-MAD and D3(BJ), 2 runs (124 atoms): 3,863 to 11,294 s each on 16 vCPUs (AMD EPYC, Intel Xeon).", "starts for a second search with the learned potential PET-MAD and D3(BJ), 2 runs (124 atoms): 372 to 401 s each on 8 vCPUs (AMD EPYC, Intel Xeon).", "searches for saddles and their ends with a learned potential, and not DFT, 2 runs (124 atoms): 163 to 179 s each on one shared H100.", "single points on a second search's paths with the learned potential PET-MAD and D3(BJ), 2 runs (124 atoms): 133 to 172 s each on 4 vCPUs (AMD EPYC).", "r²SCAN+rVV10 search for saddles and their ends in VASP, with the learned potential PET-MAD choosing the steps, 2 runs (124 atoms): 14,935 to 19,649 s each on 32 vCPUs (AMD EPYC, Intel Xeon).", "r²SCAN+rVV10 relaxation in VASP, by BFGS steps, 3 runs (120 to 122 atoms): 1,068 to 2,312 s each on 32 vCPUs (AMD EPYC, Intel Xeon).", "rev-vdW-DF2 single point in VASP, after a rough start in RPBE, 6 runs (120 to 124 atoms): 268 to 365 s each on 16 vCPUs (AMD EPYC, Intel Xeon).", "RPBE single point in VASP, after a rough start in RPBE, 6 runs (120 to 124 atoms): 222 to 315 s each on 16 vCPUs (AMD EPYC, Intel Xeon).", "HSE06-D3(BJ) single point in VASP, after a rough start in RPBE, 6 runs (120 to 124 atoms): 649 to 1,141 s each on 32 vCPUs (AMD EPYC, Intel Xeon).", "rev-vdW-DF2 single point of a molecule in VASP, after a rough start in RPBE, 2 runs (2 to 4 atoms): 43 to 48 s each on 8 vCPUs (AMD EPYC).", "RPBE single point of a molecule in VASP, after a rough start in RPBE, 2 runs (2 to 4 atoms): 13 to 26 s each on 8 vCPUs (AMD EPYC, Intel Xeon).", "HSE06-D3(BJ) single point of a molecule in VASP, after a rough start in RPBE, 2 runs (2 to 4 atoms): 37 to 41 s each on 8 vCPUs (AMD EPYC, Intel Xeon).", "r²SCAN+rVV10 force constants by finite differences in VASP, 4 runs (120 to 124 atoms): 6,618 to 14,671 s each on 32 vCPUs (AMD EPYC, Intel Xeon).", "r²SCAN+rVV10 force constants by finite differences in VASP, 2 runs (2 to 4 atoms): 359 to 698 s each on 8 vCPUs (AMD EPYC)."]}